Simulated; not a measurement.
{"formula": "TiWN2", "space_group": "P4/mmm", "property": "lattice thermal conductivity", "of": {"temperature_K": 300}, "method": {"name": "harmonic phonons by finite displacements in r²SCAN", "program": "Our DFT code for the forces and phonopy 4.13 for the interpolation, with our own scripts for the force constants and sums", "known_error": "In our tests of r²SCAN, 11 of 136 crystals with a measured structure had an imaginary mode, and in 7 crystals whose lowest mode was at 20i to 73i cm⁻¹, VASP's lay within 9 cm⁻¹ of it."}, "notes": ["The electrons are smeared by 0.15 eV, which weakens any anomaly that comes from the Fermi surface.", "In a metal an imaginary mode can depend on the functional: in our test on a compound without moments, one of about 70i cm⁻¹ in r²SCAN was a real 75 in PBEsol.", "The k-points can move a metal's low modes far: in our tests a denser mesh raised one by half in one metal, and made a large imaginary one real in another.", "The values leave out spin–orbit coupling."], "caution": "Some of these results are doubtful; see the notes after them.", "values": {"conductivity_W_per_m_K": null}, "structure": {"cell": {"a": 3.027, "c": 4.275}, "sites": [["Ti", "1a", 0, 0, 0], ["W", "1d", 0.5, 0.5, 0.5], ["N", "1b", 0, 0, 0.5], ["N", "1c", 0.5, 0.5, 0]], "relaxed_in": "r²SCAN", "starting_structure": "an ordered model of a disordered alloy, made by putting other elements into a structure from the Materials Project or the Crystallography Open Database and relaxing it with the learned potential PET-OMat"}, "ground_state": {"method": "r²SCAN", "program": "our DFT code", "energy_above_hull_meV_per_atom": 317, "magnetic_order": "none"}, "notes_on_the_results": {"notes": ["No conductivity was calculated, since the Boltzmann equation needs every phonon to be real.", "The imaginary modes weren't calculated again with more k-points, although too few can make one where the bands are steep.", "There are imaginary modes at 8 of the 10 wavevectors that were calculated. The lowest calculated mode is 320i cm⁻¹ at M. It has 68% of its kinetic energy on W and 27% on N, and moves the atoms mostly perpendicular to c. N moves furthest. So the crystal, as calculated, would distort at 0 K."]}, "run_times": {"this_property": ["Our DFT code, r²SCAN single point (4 atoms, 4,000 k-points): 11 s on 4 vCPUs (AMD EPYC).", "Our DFT code, r²SCAN single point, 30 runs: from 13 s (4 atoms, 4,000 k-points) to 83 s (16 atoms, 1,000 k-points) on 16 vCPUs (AMD EPYC), summing to 20 min.", "phonopy, phonon spectrum and thermal properties from given force constants (4 atoms): 2 s on 4 vCPUs (AMD EPYC).", "phonopy, phonon density of states from given force constants (4 atoms): 2 s on 4 vCPUs (AMD EPYC).", "Together these used 5.2 vCPU-hours."]}}